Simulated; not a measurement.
{"formula": "AgBiFe2O6(O2)", "space_group": "P1", "property": "refractive index and optical absorption", "method": {"name": "r²SCAN+U by independent particles, moved to HSE06's gap, without excitons, local fields, phonons or spin–orbit coupling", "program": "dft", "known_error": "We have no test on magnets, and in our tests on 54 other crystals with direct gaps over 1.2 eV, it missed the refractive index measured below the gap by 3% on average."}, "notes": ["Those differ slightly, which adds to the error of any difference between the runs, and can by itself fail a check.", "Local fields, which are strong in an O–O pair, would lower the index most along its bond, and can halve the birefringence.", "HSE06 can hold up moments and open a false gap in a compound that is really a metal, as many with one d electron or a mixed valence are.", "The onsets share the error of HSE06's gap. In our tests on 44 magnetic insulators of 3d metals, HSE06 missed the measured gap, mostly an edge of absorption, by 0.7 eV on average, and was usually too wide.", "The remaining notes are on the crystal's structure and ground state.", "In our tests on oxides, the gap in r²SCAN with a U missed measured ones by 0.5 eV on average, and was about as often too wide as too narrow.", "r²SCAN+U can choose the wrong magnetic order, or give one to a crystal that really has none."], "caution": "Some of these results are doubtful; see the notes after them.", "structure": {"cell": {"a": 5.176, "b": 5.337, "c": 6.199, "alpha": 68.15, "beta": 79.24, "gamma": 85.45}, "sites": [["Ag", "1a", 0, 0, 0], ["Bi", "1a", 0.7202, 0.2356, 0.4101], ["Fe", "1a", 0.1661, 0.7362, 0.5416], ["Fe", "1a", 0.6193, 0.585, 0.7795], ["O", "1a", 0.0857, 0.0571, 0.2833], ["O", "1a", 0.3254, 0.7204, 0.0362], ["O", "1a", 0.3332, 0.4316, 0.7141], ["O", "1a", 0.4097, 0.6599, 0.2328], ["O", "1a", 0.4415, 0.907, 0.5714], ["O", "1a", 0.7088, 0.2727, 0.0322], ["O", "1a", 0.8848, 0.8774, 0.7515], ["O", "1a", 0.8933, 0.5498, 0.5281]], "relaxed_in": "r²SCAN+U (U = 2.5 eV on Fe)", "starting_structure": "a calculated one from the Alexandria database"}, "values": {"refractive_index_at_long_wavelengths": 3.48, "electronic_permittivity": 12.1, "refractive_index_at_589_nm": 2.77, "refractive_index_at_589_nm_by_polarisation": {"at 30° from c": 2.37, "at 43° from a": 2.85, "at 26° from b": 3.07}, "birefringence_at_long_wavelengths": 1.188, "birefringence_at_589_nm": 0.696, "abbe_number": null, "onset_of_direct_absorption_at_1_per_μm_eV": 0.95, "onset_above_band_gap_eV": 0.12, "onset_of_direct_absorption_at_10_per_μm_eV": 0.98, "direct_absorption_at_589_nm_per_μm": 26, "efficiency_of_an_ideal_solar_cell_0.5_μm_thick_by_direct_absorption_percent": 25.6}, "ground_state": {"method": "r²SCAN+U", "program": "dft", "energy_above_hull_meV_per_atom": 156, "magnetic_order": "antiferromagnetic"}, "notes_on_the_results": {"notes": ["Every transition is moved up by 0.61 eV, which makes the least direct gap 0.95 eV, as in HSE06. The band gap in HSE06 is 0.83 eV, and without phonons nothing is absorbed between the two.", "The transition across r²SCAN+U's least direct gap is weak: its Kane energy 2|p|²/m is 0.04 eV, as a mean over polarisations. No transition at that point up to 3.0 eV higher has a mean Kane energy of 1 eV. But absorption is strong just above that gap, so the transition across the least direct gap doesn't describe the edge.", "Up to 8 eV, the mean ε₂, smoothed, has peaks of 12 at 1.1 eV, 10 at 1.8 eV and 4.1 at 7.2 eV.", "Light of 589 nm lies above the direct gap, so the index there is the real part of a complex one, which we haven't tested and which can change fast with the wavelength. The mean index doesn't rise from 656 nm to 486, where it is 2.49 and 2.45, so it has no Abbe number.", "Sunlight (AM1.5G) offers 52.8 mA/cm² above the band gap of 0.83 eV, of which a film 500 nm thick on a mirror, with no reflection at its front, absorbs 50.8 by direct transitions. With only the radiative loss of a perfect absorber with that gap, a film's efficiency would be 25.6%. That is as uncertain as the absorption near the edge.", "The shift exceeds the gap that it corrects, so the strength of the absorption near the edge is uncertain. Where that absorption is strong, the index is uncertain too, even at long wavelengths. In a magnet one shift for all transitions is crude, and those within an ion's own shell, which colour many such crystals, are missing. If p, d or f levels of Bi form a band edge, spin–orbit coupling mixes them, which can brighten a weak or forbidden transition, though not one that parity forbids."]}, "run_times": {"this_property": ["HSE06 single point with band energies, 5 runs (24 atoms, 24 k-points, spin-polarised): from 2.5 min (bands at 7 k-points) to 6.9 min (bands at 15 k-points) on 16 vCPUs, summing to 21 min.", "PBEsol+U single point, 2 runs (24 atoms, 12 k-points, spin-polarised): 16 s each on 4 vCPUs (AMD EPYC).", "PBEsol+U search for the lowest filling of the orbitals (24 atoms, 12 k-points, spin-polarised, light settings): 28 s on 4 vCPUs (AMD EPYC).", "HSE06 single point with band energies (24 atoms, 24 k-points, bands at 7 k-points, spin-polarised): 10 min on 16 vCPUs (AMD EPYC).", "r²SCAN+U single point with independent-particle optics, 2 runs (24 atoms, 144 k-points, spin-polarised): 93 s (1 k-point for the optics, 48 empty bands) and 70 min (89 empty bands) on 16 vCPUs (AMD EPYC).", "Together these used 27 vCPU-hours."]}}